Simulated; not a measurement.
{"formula": "Hf4Nb2Sn3C3", "space_group": "C2/c", "property": "orbital make-up of the electronic states", "method": {"name": "r²SCAN, with Löwdin's projections of the states", "program": "our DFT code", "known_error": "In our tests on 61 crystals, our DFT code and VASP agreed within 0.05 eV on a centre and 1 point on a share nine times in ten, but another choice of orbitals often changes a share by 10 to 60% of itself, and typically moves a centre by 0.1 eV, or by 0.3 for an early metal's d and 0.7 for a metal's p."}, "notes": ["Our DFT code projects the states on free atoms' orbitals, made orthogonal by Löwdin's method, and our own script averages over energy, so counts and shares are approximate.", "A shell's centre is the mean energy of the middle 80% of its filled states, over all its element's atoms, and its marks are the means around their 10% and 90% points. Its count includes its share of the bonds, so a formally empty shell has one too.", "Energies are from the Fermi level, and states are counted down to −17 eV. A shell may have gaps between its marks, so its centre is a mean and needn't be a level. Weight in a distant band can pull a mark far out, and the centre too.", "Densities of states are of both spins, and are converged to about 5%, except beside narrow peaks and in dips. Those at the Fermi level are averaged over about 0.1 eV, so beside a steep edge they take in its tail.", "The rest of the states lies in shells that aren't named, such as most elements' outer s, or in no orbital, as between the atoms. Most metals' empty p shells aren't projected on, so their neighbours' counts and shares take in part of that weight.", "These states are calculated without spin–orbit coupling, which would split Hf 5d and Sn 5p.", "The remaining notes are on the crystal's structure and ground state.", "r²SCAN puts grey tin, the reference for Sn, about 0.1 eV per atom too far below white tin, the metal (against the real difference in Mehl et al., arXiv:2010.07168). So a metal's formation energy can be about 0.1 eV too high for each Sn atom, as our fit to measured intermetallics also finds, with a wide scatter. That changes its energy above the hull only where elemental Sn is a competing phase."], "values": {"filled_shells": {"Hf 5d": {"electrons_per_atom": 3.0, "centre_eV": null, "lower_mark_eV": null, "upper_mark_eV": -0.7}, "Nb 4d": {"electrons_per_atom": 4.1, "centre_eV": -3.12, "lower_mark_eV": null, "upper_mark_eV": -0.6}, "Sn 5s": {"electrons_per_atom": 1.4, "centre_eV": -8.02, "lower_mark_eV": -10.6, "upper_mark_eV": -3.8}, "Sn 5p": {"electrons_per_atom": 2.7, "centre_eV": -3.63, "lower_mark_eV": null, "upper_mark_eV": -1.5}, "C 2p": {"electrons_per_atom": 3.3, "centre_eV": -4.23, "lower_mark_eV": -5.8, "upper_mark_eV": -3.0}}, "states_at_the_fermi_level_per_eV_per_atom": 0.37, "mean_states_per_eV_per_atom_in_ranges_from_the_fermi_level": {"−1.5 to 0 eV": 0.31, "−0.3 to 0 eV": 0.35, "0 to 0.3 eV": 0.38, "0 to 1.5 eV": 0.5}, "shares_at_the_fermi_level_percent": {"Hf 5d": 41, "Nb 4d": 33, "Sn 5p": 14, "C 2p": 5, "Sn 5s": 2, "the rest": 4}, "states_at_the_fermi_level_per_eV_per_atom_of_its_element": {"Hf 5d": 0.46, "Nb 4d": 0.72, "Sn 5s": 0.035, "Sn 5p": 0.21, "C 2p": 0.076}}, "structure": {"cell": {"a": 9.821, "b": 5.682, "c": 14.743, "beta": 102.8}, "sites": [["Hf", "8f", 0.1121, 0.0817, 0.0871], ["Hf", "8f", 0.2202, 0.0844, 0.4129], ["Nb", "8f", 0.0575, 0.4153, 0.9178], ["Sn", "4e", 0, 0.9041, 0.25], ["Sn", "8f", 0.1608, 0.4227, 0.2496], ["C", "4c", 0.25, 0.25, 0], ["C", "8f", 0.0832, 0.2504, 0.5]], "relaxed_in": "r²SCAN", "starting_structure": "a calculated one from the Open Quantum Materials Database"}, "ground_state": {"method": "r²SCAN", "program": "our DFT code", "energy_above_hull_meV_per_atom": 8, "magnetic_order": "none"}, "notes_on_the_results": {"notes": ["Part of Hf 5d lies far down, among the s bands, which pull its lower mark down to −8.8 eV, and can pull its centre too, which comes out at −3.41 eV, so neither is given as a value.", "Part of Nb 4d lies far down, among the s bands, which pull its lower mark down to −7.6 eV, so that isn't given as a value.", "Part of Sn 5p lies far down, among the s bands, which pull its lower mark down to −7.9 eV, so that isn't given as a value.", "Within 1.5 eV of the Fermi level the density of states, per eV and atom and averaged over about 0.1 eV, is highest (0.71) at the upper end of that range. Within 1.5 eV of the Fermi level it is lowest (0.24) at −1.40 eV."]}, "run_times": {"this_property": ["Our DFT code, r²SCAN single point with density of states (24 atoms, 147 k-points, 980-point k-mesh for the density of states): 5.2 min on 16 vCPUs (Intel Xeon)."]}}